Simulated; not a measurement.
{"step": "NH2* → NH* + H*", "face": "β-Mo₂N(001)", "about": "Part of a network of reactions for the thermal atomic layer deposition of Mo2N on itself. The slab was cut from the crystal at rev-vdW-DF2's lattice (a = 4.244, c = 7.987 Å), and is 10.3 Å thick, with its lowest 67% of atoms held and Mo and N outermost. In rev-vdW-DF2 it had the lowest surface energy of 12 endings with the film's own formula, of 8 low-index faces that aren't polar, each in its smallest cell. In rev-vdW-DF2's tests of this slab with Cl, CO and an adatom, a finer k-mesh than the energies' moved an energy of adsorption by up to 0.03 eV (1.3%), a wider cell (where the site was the same) by 0.01 eV (0.4%), and more held layers by 0.01 eV (0.6%), where the percentages are of those energies' mean size. In rev-vdW-DF2 3.5% of the bulk crystal's phonon modes are imaginary, down to 125i cm⁻¹, so it may distort, though this slab didn't. By that functional's static energies this ending would take up more N wherever the film is stable, so a lone fragment here binds to a face that would probably be partly covered. Vibrations are taken on a rigid slab, so by the reduced mass the stretch of a bond to one of its N, other than H's, can be a quarter or more too low. The film is taken to be this form of the crystal, though it may grow in another, or be amorphous.", "method": "Plane-wave PAW DFT in our DFT code. rev-vdW-DF2 made the structures and vibrations, from starts that learned potentials proposed, and r²SCAN+rVV10, optB88-vdW and RPBE are single points on those structures. optB88-vdW is close kin to rev-vdW-DF2, so their agreement shows little, and RPBE has no dispersion, so it binds large fragments too weakly. A star marks what is adsorbed. Each fragment is alone in its cell on a clean face, where a film that grows is crowded and rough. Energies are electronic, with no zero-point energy unless they say so. The slab is Mo72N36, with its lowest 72 atoms held, in a cell of 1.08 nm² by 25 Å, with a dipole correction. Its k-mesh is 2×2 shifted for structures and 3×3 shifted for energies, which are extrapolated from a Gaussian smearing of 0.2 eV. Each energy had a search for lower electronic states. rev-vdW-DF2's also tested for a magnet, and the other methods have spin only where it found one. Wavenumbers are with the slab held still, so by the reduced mass the stretch of a bond to one of its atoms is too low, by up to about half where that atom is much the lighter. Reactants and products are each at their lowest found, and apart, from runs that aren't among those timed here. Atoms count as bonded within 1.22 times the sum of their covalent radii plus 0.1 Å, and hollows of different stacking aren't told apart.", "search": "The learned potential PET-MAD began 18 scans and 40 guesses with the bonds half made, and refined the lowest, which it also tried at 24 other places. Another learned potential climbed from 32 copies of the lowest tops. DFT tried 3 of the lowest paths, and a lower one may exist. Moves between sites and conformers are taken to be faster than the step. One calculator jumped between all these structures, which is the likely cause of any warning on its trajectory's energy.", "known_errors": ["Against 15 barriers of small molecules on Ru, Rh, Ir and NiAl, derived from measurements (three are those of functionals that match molecular beams, one of them RPBE), the mean absolute error was 0.41 eV (46% of the mean size) in rev-vdW-DF2, 0.50 (55%) in r²SCAN+rVV10, 0.35 (39%) in optB88-vdW and 0.16 (18%) in RPBE. On average rev-vdW-DF2 put the 7 from the gas 0.56 eV (77%) too low, the 5 splittings on the surface 0.29 eV (31%) too low and the 3 recombinations 0.28 eV (22%) too high. In rev-vdW-DF2, 29 differences between them of over 0.2 eV (0.87 on average) were 58% off, and 86% had the right sign. So rev-vdW-DF2 missed our pass mark (0.2 eV and 25%, with differences under 50% off and 85% right in sign). RPBE met it. Trends between faces are barely tested. No measured case had a halogen, a precursor or a large ligand, or was on Mo or a silicide.", "A random 162 steps were searched again on PET-MAD alone, about three times as hard and from another seed. In rev-vdW-DF2 its top was over 0.1 eV lower (about 14% of a typical barrier) in 24, and that much higher in 11. Only 10 of the lower ones were converged saddles that lead to the products, and those were at most 0.5 eV lower.", "As a test of the program alone, VASP made r²SCAN+rVV10 single points on the same structures for 1099 steps of smaller fragments without spin. Its barriers differed from our DFT code's by a mean 0.004 eV (0.6% of their mean size), and by at most 0.03."], "outcome": "The top is a saddle that was converged on DFT's forces, with a negative curvature along its mode. DFT relaxations from its two sides gave the structures before and after it. Those could stop at 0.05 eV/Å, so either may be a shelf and no true minimum.", "top_above_the_reactants_eV": {"rev-vdW-DF2": 1.1, "r²SCAN+rVV10": 1.23, "optB88-vdW": 1.15, "RPBE": 1.25, "range": "0.15 eV, 13% of their mean size (0.13 eV without RPBE)"}, "reaction_energy_eV": {"rev-vdW-DF2": -0.28, "r²SCAN+rVV10": -0.14, "optB88-vdW": -0.21, "RPBE": -0.09, "range": "0.19 eV, 106% of their mean size (0.14 eV without RPBE)", "signs": "agree"}, "rates": {"about": "By transition-state theory, at kT/h over the highest in free energy of the top and the two sides, with no tunnelling, diffusion or count of equivalent paths. Where two fragments meet, a constant is per site, and is to be multiplied by both coverages. The adsorbate's atoms vibrate harmonically on a rigid slab, with imaginary modes and those under 50 cm⁻¹ raised to that, which understates the entropy of what is loosely bound.", "°C": [200, 300, 400], "forward": {"rev-vdW-DF2_zero_point_change_to_the_top_eV": -0.17, "rev-vdW-DF2_prefactor_over_the_top_at_300_°C_per_s": "8.0e+12", "log10_rate_constant_per_s": {"rev-vdW-DF2": [2.9, 4.7, 6.0], "r²SCAN+rVV10": [1.5, 3.5, 5.0], "optB88-vdW": [2.4, 4.3, 5.6], "RPBE": [1.4, 3.4, 4.9], "range": [1.5, 1.3, 1.1], "range_without_RPBE": [1.4, 1.2, 1.0]}}, "backward": {"rev-vdW-DF2_zero_point_change_to_the_top_eV": 0.04, "rev-vdW-DF2_prefactor_over_the_top_at_300_°C_per_s": "7.8e+12", "log10_rate_constant_per_s": {"rev-vdW-DF2": [-2.3, 0.4, 2.2], "r²SCAN+rVV10": [-2.2, 0.4, 2.3], "optB88-vdW": [-2.0, 0.6, 2.4], "RPBE": [-1.8, 0.7, 2.6], "range": [0.5, 0.3, 0.4], "range_without_RPBE": [0.3, 0.2, 0.2]}}}, "in_rev-vdW-DF2": {"apart": {"NH2*": "N to 2 Mo", "H*": "H to 4 Mo", "NH*": "N to 4 Mo"}, "along_the_path": {"before": {"eV_against_the_top_on_the_structures_mesh": -1.1, "parting_N1–H2_Å": 1.03, "bonded": "N to 2 Mo"}, "top": {"eV_against_the_top_on_the_structures_mesh": 0.0, "parting_N1–H2_Å": 1.34, "bonded": "N to 3 Mo; H to 1 Mo"}, "after": {"eV_against_the_top_on_the_structures_mesh": -1.2, "parting_N1–H2_Å": 2.66, "bonded": "N to 4 Mo; H to 1 Mo"}}, "at_the_top": {"bonds_to_the_slab_Å": {"N1–Mo(s)": [2.22, 2.29, 2.29], "H2–Mo(s)": [1.83]}, "own_bonds_Å": {"N1–H2": 1.34, "N1–H3": 1.03}, "bader_charge_e": -0.77, "bader_charges_e": {"N1": -1.16, "H2": 0.02, "H3": 0.37}, "work_function_eV": {"clean": 4.15, "with_it": 3.94}, "d_band_centre_of_the_bonded_atoms_when_clean_eV": -0.32, "largest_move_of_a_slab_atom_Å": 0.21, "wavenumbers_cm-1": "1089i 270 281 476 600 783 1062 1692 3326", "structure_Å": "N1 0.00 0.00 0.99; H2 0.90 0.89 1.44; H3 -0.21 -0.21 1.98; Mo(s) 1.28 1.28 -0.30; Mo(s) -1.54 1.17 -0.23; Mo(s) 1.16 -1.55 -0.23"}}, "run_times": ["a search for a fragment's poses with the learned potential PET-MAD (111 atoms): 187 s on 16 vCPUs (AMD EPYC).", "a search for a step's saddles with the learned potential PET-MAD (111 atoms): 917 s on 16 vCPUs (AMD EPYC).", "rev-vdW-DF2 search for a saddle and its ends in our DFT code, with the learned potential PET-MAD choosing the steps (111 atoms): 1,758 s on 16 vCPUs (Intel Xeon).", "rev-vdW-DF2 relaxation of a slab in our DFT code (108 atoms): 56 s on 16 vCPUs (AMD EPYC).", "rev-vdW-DF2 single point on a slab in our DFT code, with a search for lower electronic states, 3 runs (108 to 111 atoms): 35 to 1,334 s each on 16 vCPUs (AMD EPYC, Intel Xeon).", "r²SCAN+rVV10 single point on a slab in our DFT code, with a search for lower electronic states, 2 runs (108 to 111 atoms): 332 to 742 s each on 16 vCPUs (Intel Xeon).", "optB88-vdW single point on a slab in our DFT code, with a search for lower electronic states, 2 runs (108 to 111 atoms): 101 to 247 s each on 16 vCPUs (Intel Xeon).", "RPBE single point on a slab in our DFT code, with a search for lower electronic states, 2 runs (108 to 111 atoms): 76 to 180 s each on 16 vCPUs (Intel Xeon).", "searches for saddles and their ends with a learned potential, and not DFT (111 atoms): 13 s on one shared H100.", "rev-vdW-DF2 force constants of an adsorbate by finite differences in our DFT code (111 atoms): 673 s on 16 vCPUs (Intel Xeon)."]}